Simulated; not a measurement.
{"formula": "Bi2Zr2O7", "space_group": "Fd-3m", "property": "elastic stiffness", "method": {"name": "r²SCAN, from the stresses under strains of about 1% with the atoms relaxed, at 0 K", "program": "dft", "known_error": "In our tests of r²SCAN on semiconductors and insulators without moments, the bulk modulus was typically 6% from the measured one (167 crystals), and the shear modulus 4%, mostly too high (57)."}, "notes": ["The constants are the independent ones, in Voigt's notation.", "The first three moduli are a polycrystal's, as Hill's means of Reuss's and Voigt's bounds, and they give the sound speeds and the Debye temperature. The hydrostatic bulk modulus is a single crystal's, in the limit of zero pressure. The minimum conductivity is Cahill's estimate of what vibrations alone would carry in the same solid fully disordered, at high temperature, and isn't the crystal's.", "An elastically stable crystal can still have unstable vibrations.", "The values leave out spin–orbit coupling.", "The remaining notes are on the crystal's structure and ground state.", "With spin–orbit coupling a gap in r²SCAN is usually too narrow, so it needn't be nearer the real one than the gap without."], "caution": "The crystal's structure or ground state is in some doubt; see the notes after the results.", "values": {"bulk_modulus_GPa": 166, "shear_modulus_GPa": 76.6, "young_modulus_GPa": 199, "poisson_ratio": 0.3, "elastically_stable": true, "elastic_constants_GPa": {"C11": 274, "C12": 112, "C44": 73.7}, "density_g_per_cm3": 7.67, "hydrostatic_bulk_modulus_GPa": 166, "bulk_modulus_bounds_GPa": [166, 166], "shear_modulus_bounds_GPa": [76.5, 76.7], "universal_anisotropy_index": 0.01, "bulk_over_shear_modulus": 2.17, "young_moduli_along_x_y_z_GPa": [209, 209, 209], "linear_compressibilities_along_x_y_z_per_TPa": [2.01, 2.01, 2.01], "longitudinal_sound_speed_km_per_s": 5.91, "transverse_sound_speed_km_per_s": 3.16, "mean_sound_speed_km_per_s": 3.53, "debye_temperature_K": 436, "minimum_lattice_thermal_conductivity_W_per_m_K": 1.2}, "structure": {"origin_choice": 2, "cell": {"a": 10.724}, "sites": [["Bi", "16c", 0, 0, 0], ["Zr", "16d", 0.5, 0.5, 0.5], ["O", "8a", 0.125, 0.125, 0.125], ["O", "48f", 0.4166, 0.125, 0.125]], "relaxed_in": "r²SCAN", "starting_structure": "a calculated one from the Materials Project"}, "ground_state": {"method": "r²SCAN", "program": "dft", "energy_above_hull_meV_per_atom": 75, "magnetic_order": "none"}, "notes_on_the_results": {"notes": ["The remaining notes are on the crystal's structure and ground state.", "Another structure of this formula, one built by analogy with a form of Bi₂Hf₂O₇, in space group C2, lies 42 meV per atom below the crystal.", "Without spin–orbit coupling, a wide gap in r²SCAN of an oxide of Bi is typically within about 10% of the measured edge of absorption."]}, "run_times": {"this_property": ["r²SCAN relaxation in a fixed cell for the elastic constants, 2 runs (22 atoms, 4×4×4 k-mesh): 12 s (4 steps) and 12 s (3 steps) on 16 vCPUs (AMD EPYC)."]}}